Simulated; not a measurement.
{"formula": "Sr2Au3In4Bi", "space_group": "P-4m2", "property": "Bader charges", "method": {"name": "r²SCAN, with Bader's analysis of the density", "program": "our DFT code", "known_error": "In our tests on over 100 crystals, our DFT code's and VASP's mean charges of an element differed by 0.01 e in the median, and by about 0.3 e at most, in perchlorates, where our DFT code's match a calculation with all the electrons."}, "notes": ["Sites are numbered by element in the order of the structure's list, and are given only where an element's atoms differ by 0.05 e or more.", "A Bader charge is not an oxidation state: in a salt it's usually smaller, and in an alloy it also counts how the atoms share the space.", "Our own script averages the atoms' charges, and gives any maximum of the density on a bond between two like atoms of a non-metal or metalloid to those atoms.", "Electrons between the atoms, as in an electride, count as an atom's unless the density has a maximum there.", "The values leave out spin–orbit coupling."], "structure": {"cell": {"a": 4.702, "c": 11.973}, "sites": [["Sr", "2g", 0, 0.5, 0.2612], ["Au", "1a", 0, 0, 0], ["Au", "2g", 0, 0.5, 0.6274], ["In", "1c", 0.5, 0.5, 0.5], ["In", "1d", 0, 0, 0.5], ["In", "2g", 0, 0.5, 0.851], ["Bi", "1b", 0.5, 0.5, 0]], "relaxed_in": "r²SCAN", "starting_structure": "a calculated one from the Alexandria database"}, "values": {"mean_charges_e": {"Sr": 1.44, "Au": -1.18, "In": 0.23, "Bi": -0.27}, "charges_of_unlike_sites_e": {"Au1": -0.95, "Au2": -1.29, "In1": 0.33, "In2": 0.33, "In3": 0.13}, "mean_basin_volumes_Å3": {"Sr": 21.3, "Au": 30.9, "In": 24.4, "Bi": 31.9}}, "ground_state": {"method": "r²SCAN", "program": "our DFT code", "energy_above_hull_meV_per_atom": 81, "magnetic_order": "none"}, "run_times": {"this_property": ["Our DFT code, r²SCAN single point with Bader charges (10 atoms, 384 k-points): 41 s on 4 vCPUs (AMD EPYC)."]}}